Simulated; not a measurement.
{"material": "amorphous As₅₀Sb₁₂Sn₈Te₃₀", "nominal_atomic_percent": {"As": 50.0, "Sb": 12.0, "Sn": 8.0, "Te": 30.0}, "how_its_cells_were_made": "A learned potential (a NEP) cooled 6 melts of about 100 atoms (starting temperature 1200 K) at 0.7 K/ps, under 0.3 GPa, and another, PET-MAD, annealed them. VASP, in r²SCAN+rVV10 without spin, then relaxed each glass's atoms and volume at 0 K. The melts were cooled under a load, which was chosen to bring six trial glasses near their measured densities. So fast a quench leaves more disorder than a real glass has, and the composition may really crystallise or unmix.", "cell": "Number 3 of 6. One cell's values scatter about the glass's.", "atoms_in_the_cell": {"As": 50, "Sb": 12, "Sn": 8, "Te": 30}, "structure": {"method": "A learned potential's quench, last relaxed in r²SCAN+rVV10 by our DFT code.", "cubic_cell_side_angstrom": 14.385, "positions_angstrom": {"As": [[5.17, 6.25, 11.73], [8.56, 3.86, 11.45], [1.36, 6.01, 7.02], [1.33, 3.29, 5.16], [1.83, 2.35, 12.3], [0.62, 2.36, 1.11], [3.26, 12.4, 4.26], [10.85, 6.32, 9.92], [12.83, 1.08, 12.91], [13.8, 12.38, 3.57], [8.59, 3.72, 1.37], [13.29, 3.26, 2.74], [2.44, 13.8, 10.81], [4.15, 4.8, 10.0], [13.43, 0.32, 4.33], [0.49, 13.61, 7.18], [2.3, 10.62, 5.74], [0.94, 8.46, 7.43], [9.36, 7.2, 1.15], [12.39, 4.82, 11.27], [13.35, 8.69, 8.92], [9.24, 1.48, 11.86], [13.7, 0.21, 0.7], [1.68, 10.02, 1.97], [7.17, 3.5, 3.35], [7.54, 5.67, 0.2], [6.45, 12.62, 11.37], [1.36, 1.18, 3.78], [11.71, 2.75, 9.93], [1.61, 12.45, 2.43], [14.13, 3.17, 13.34], [7.58, 0.78, 13.54], [9.8, 4.14, 9.34], [2.33, 14.25, 5.61], [0.52, 7.6, 10.61], [14.37, 11.6, 5.83], [12.12, 4.73, 1.17], [14.1, 5.19, 8.69], [12.3, 6.69, 7.94], [8.1, 12.74, 13.17], [12.08, 1.04, 2.37], [2.48, 8.55, 9.42], [3.47, 6.53, 8.35], [1.33, 8.95, 4.21], [10.52, 4.55, 12.91], [10.13, 5.28, 2.52], [10.07, 12.79, 11.7], [1.37, 12.59, 12.69], [10.75, 2.15, 13.7], [0.76, 1.16, 10.41]], "Sb": [[13.66, 11.41, 11.47], [5.2, 0.57, 12.14], [8.04, 13.86, 9.14], [4.4, 1.08, 7.11], [6.78, 9.64, 11.15], [13.48, 7.02, 1.43], [0.33, 9.07, 12.84], [13.04, 2.97, 7.56], [9.47, 6.86, 5.18], [1.75, 4.78, 11.19], [7.89, 10.94, 5.33], [6.16, 7.79, 7.88]], "Sn": [[5.97, 0.1, 4.37], [11.88, 10.56, 6.84], [10.49, 10.19, 2.38], [9.08, 0.02, 1.59], [3.51, 4.08, 0.91], [8.68, 3.17, 6.98], [5.19, 11.85, 14.25], [4.5, 8.07, 14.27]], "Te": [[3.16, 10.66, 12.31], [6.96, 5.58, 6.21], [10.42, 0.37, 7.35], [5.49, 1.82, 2.02], [11.29, 4.12, 5.68], [2.14, 12.19, 8.72], [5.45, 3.92, 12.94], [9.32, 10.6, 10.27], [3.32, 7.23, 4.37], [1.85, 6.09, 13.71], [12.14, 7.95, 13.5], [4.28, 10.08, 2.1], [6.38, 12.32, 7.34], [11.78, 12.03, 13.52], [5.15, 9.2, 5.57], [2.12, 2.34, 8.48], [3.67, 0.01, 0.13], [7.55, 6.74, 10.68], [5.58, 6.12, 1.93], [10.46, 12.13, 4.69], [11.91, 12.81, 8.72], [6.61, 1.93, 9.1], [7.21, 9.31, 13.9], [7.06, 12.4, 2.67], [8.08, 8.52, 3.09], [3.95, 3.5, 5.64], [8.65, 1.4, 4.22], [1.4, 5.12, 3.24], [12.12, 8.18, 3.75], [9.0, 8.85, 7.31]]}}, "density": {"method": "The volume that VASP's r²SCAN+rVV10 gave after the learned potential's quench.", "known_error": "It was about 4% under the measured density in 32 chalcogenide glasses and films.", "g_per_cm3": 5.57}, "thermal_conductivity": {"method": "Calculated by the harmonic theory of Allen and Feldman, in r²SCAN+rVV10 without spin, by our plane-wave PAW DFT code. That relaxed the cell's atoms again at its volume, to 0.003 eV/Å, and found its force constants by perturbation theory, at 300 eV and Γ. They were interpolated to 4×4×4 wavevectors. The long-ranged forces of the Born charges are left out in this cell, where the filled and empty levels at that k-point, which may be a defect's, lie within 0.5 eV, and the levels there are smeared by 0.05 eV. A mode's diffusivity sums its couplings to the others by the heat flux, and we gave that sum's delta function a Gaussian's standard deviation of 0.35 meV, which is four spacings of the lower half of the modes. The modes have Bose–Einstein statistics, and the structure is frozen at every temperature. Anharmonicity, the long free paths of sound waves, any electrons' heat and a film's interfaces are left out.", "known_error": "It usually reads low, and it failed its check on changes. For about 35 chalcogenide glasses and films at room temperature, it gave a median of about 0.75 of the measured value, and 0.6 to 1.15 for eight in ten. Most bulk selenides read about 0.7, as did Ge₂Sb₂Te₅, the best-measured film, while one laboratory's films and two Te-rich glasses mostly read high. It followed the changes among bulk Ge–Ga–Se glasses, but among like tellurides it did worse than assuming none. Other temperatures are unchecked, and many such glasses soften or crystallise below 600 K.", "cautions": ["Some of these results are doubtful; see the notes after them."], "at_300_k_w_per_m_k": 0.165, "along_x_y_and_z_at_300_k_w_per_m_k": [0.161, 0.179, 0.154], "by_temperature_w_per_m_k": {"100 K": 0.153, "150 K": 0.16, "200 K": 0.162, "250 K": 0.164, "300 K": 0.165, "400 K": 0.165, "500 K": 0.166, "600 K": 0.166}, "notes_on_the_results": {"cautions": ["In this cell, some interpolated modes away from Γ are imaginary, and are left out."]}}, "run_times": ["r²SCAN+rVV10 relaxation, perturbation theory and Allen–Feldman sums in our DFT code (100 atoms): 980 s on 16 vCPUs (AMD EPYC)."]}